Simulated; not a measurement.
{"formula": "FeTe2", "space_group": "Pnnm", "property": "relaxed structure and ground state", "method": {"name": "PBE", "program": "dft", "in_general": "The crystal is relaxed with density functional theory in a plane-wave PAW code, using PBE, a GGA functional, with spin. DFT starts from a learned potential's guess (PET-MAD or PET-OMat) where that lies near the starting structure, and from the starting structure too where the guess goes far. A few collinear magnetic orders are tried wherever a moment survives, and the relaxation keeps the starting symmetry unless such an order lowers it. All this is at 0 K, for perfectly ordered crystals, without zero-point energy, spin–orbit coupling, a Hubbard U or long-range dispersion forces.", "caveats": ["Spin–orbit coupling, which is left out, may narrow or close this gap. In our tests on 257 tellurides, pooled over methods from PBE and r²SCAN to hybrids and G₀W₀, it took 0.2 eV off the gap in the median, and up to 0.6."]}, "structure": {"cell": {"a": 5.258, "b": 6.257, "c": 3.895}, "sites": [["Fe", "2a", 0, 0, 0], ["Te", "4g", 0.2275, 0.3614, 0]], "relaxed_in": "PBE", "starting_structure": "a calculated one from the Materials Project", "before_relaxation": {"space_group": "Pnnm", "cell": {"a": 5.244, "b": 6.243, "c": 3.874}, "sites": [["Fe", "2a", 0, 0, 0], ["Te", "4g", 0.2243, 0.3628, 0]]}}, "values": {"volume_Å3_per_atom": 21.36, "density_g_per_cm3": 8.06, "formation_energy_eV_per_atom": -0.17, "band_gap_eV": 0.07, "least_direct_gap_eV": 0.63, "magnetic_order": "none"}, "notes_on_the_results": {"notes": ["Relaxed FeTe₂: space group Pnnm, 6 atoms in the primitive cell, 21.36 Å³ per atom, 8.06 g/cm³", "Neighbours: Fe has 6 Te (2 at 2.56 and 4 at 2.57 Å) [FeTe₆ octahedron, angles 81 to 99°]. Te has 3 Fe (1 at 2.56 and 2 at 2.57 Å) and 1 Te at 2.96 Å. The shortest Fe–Fe distance is 3.89 Å.", "Formation energy: −0.170 eV per atom, from ferromagnetic bcc Fe (space group Im-3m) and trigonal Te (space group P3_121).", "Magnetism: no moments. No lower state came from starting with parallel or opposed spins.", "Band gap (PBE): 0.07 eV, indirect, from a point near k = (0.29, 0, 0) to the zone-boundary point k = (0, 0.5, 0.5). The least direct gap is 0.63 eV, at a point near k = (0.19, 0, 0). Spin–orbit coupling, which is left out, may narrow or close this gap. In our tests on 257 tellurides, pooled over methods from PBE and r²SCAN to hybrids and G₀W₀, it took 0.2 eV off the gap in the median, and up to 0.6. Here k is in the reciprocal axes of the conventional cell."]}, "run_times": {"this_calculation": ["The learned potential PET-OMat, first guess at the structure, which DFT may not use (6 atoms): 9 s on 4 vCPUs (AMD EPYC).", "PBE single point, 13 runs: from 7 s (6 atoms, 240 k-points, light settings) to 31 s (12 atoms, 5×5×5 k-mesh, spin-polarised, light settings) on 4 vCPUs (Intel Xeon), summing to 3.7 min.", "PBE relaxation (6 atoms, 280 k-points, 7 steps): 15 s on 4 vCPUs (Intel Xeon).", "PBE single point with band energies, 3 runs (6 atoms, 320 k-points): from 9 s (bands at 14 k-points) to 16 s (bands at 291 k-points) on 4 vCPUs (Intel Xeon), summing to 35 s.", "Together these used 19 vCPU-minutes."]}}